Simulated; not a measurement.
{"formula": "Ba2YF7", "space_group": "C2/c", "property": "refractive index and optical absorption", "method": {"name": "r²SCAN by independent particles, moved to HSE06's gap, without excitons, local fields, phonons or spin–orbit coupling", "program": "dft", "known_error": "In our tests on 54 crystals with direct gaps over 1.2 eV, it missed the refractive index measured below the gap by 3% on average, while Abbe numbers were about a quarter too high, and absorption near the edge was often only half the measured."}, "notes": ["The onsets rest on HSE06's gap, which is too narrow in such halides, and leave out excitons, which lower a real edge and so take back part of that error. In our tests on five, that gap lay from 1.5 eV under the measured edge of absorption to 0.3 above it.", "The remaining notes are on the crystal's structure and ground state.", "The gap of a halide in r²SCAN is typically 25 to 35% too narrow, by our tests."], "caution": "The crystal's structure or ground state is in some doubt; see the notes after the results.", "values": {"refractive_index_at_long_wavelengths": 1.57, "electronic_permittivity": 2.47, "refractive_index_at_589_nm": 1.58, "birefringence_at_long_wavelengths": 0.008, "birefringence_at_589_nm": 0.008, "abbe_number": 93, "onset_of_direct_absorption_at_1_per_μm_eV": 9.35, "onset_above_band_gap_eV": 0.14, "onset_of_direct_absorption_at_10_per_μm_eV": 10.06, "direct_absorption_at_589_nm_per_μm": 0, "efficiency_of_an_ideal_solar_cell_0.5_μm_thick_by_direct_absorption_percent": 0.0}, "structure": {"cell": {"a": 13.619, "b": 6.728, "c": 8.099, "beta": 125.43}, "sites": [["Ba", "8f", 0.1785, 0.0061, 0.2579], ["Y", "4e", 0, 0.5134, 0.25], ["F", "4e", 0, 0.8635, 0.25], ["F", "8f", 0.0822, 0.3618, 0.0748], ["F", "8f", 0.126, 0.2586, 0.4549], ["F", "8f", 0.1868, 0.3832, 0.8621]], "relaxed_in": "r²SCAN", "starting_structure": "a calculated one from the Materials Project"}, "ground_state": {"method": "r²SCAN", "program": "dft", "energy_above_hull_meV_per_atom": 39, "magnetic_order": "none"}, "notes_on_the_results": {"notes": ["Every transition is moved up by 1.31 eV, which makes the least direct gap 9.25 eV, as in HSE06. The band gap in HSE06 is 9.21 eV, and without phonons nothing is absorbed between the two.", "The transition across r²SCAN's least direct gap, at Γ, is weak: its Kane energy 2|p|²/m is 0.78 eV, as a mean over polarisations. The first transition at that point whose mean Kane energy is 1 eV or more lies 0.29 eV higher.", "Some polarisation reaches 1 per μm at 9.28 eV, and at 9.56 eV all of them do, a spread of 0.28 eV. The first polarisation lies at 22° from c and the last at 18° from a, 85° apart.", "Up to 16 eV, the mean ε₂, smoothed by 0.1 eV, has a peak of 4.3 at 12.1 eV.", "The remaining notes are on the crystal's structure and ground state.", "Another structure of this formula, one from the Materials Project in space group P2_1/c, lies 21 meV per atom below the crystal."]}, "run_times": {"this_property": ["HSE06 single point with band energies (20 atoms, 3×3×3 k-mesh, bands at 7 k-points): 34 s on 16 vCPUs (AMD EPYC).", "r²SCAN single point with independent-particle optics (20 atoms, 72 k-points, 36-point k-mesh for the optics, 187 bands, k·p interpolation between the k-points): 3.1 min on 4 vCPUs (AMD EPYC).", "r²SCAN single point with independent-particle optics (20 atoms, 72 k-points, 1 k-point for the optics, 81 empty bands): 44 s on 4 vCPUs (AMD EPYC).", "Together these used 24 vCPU-minutes."]}}